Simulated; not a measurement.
{"material": "amorphous SiO₂/largely crystalline HfO₂ with an oxide layer of 75% Ba and 25% Ca", "family": "dipole layers between amorphous silica and largely crystalline hafnia", "design": {"dopant": "Ca", "codopant": "Ba", "share": 75}, "added_cations_1e14_per_cm2": {"Ba": 5.44, "Ca": 1.81}, "method": "Learned potentials made this structure. NEP89 quenched the two films, and PET-MAD relaxed them, and then, with every mass set to 25 u, melted the middle of the stack at 5000 K, held it at 3200 K for 4.5 ps, cooled it to 1400 K in 9 ps and then to 100 K, and relaxed it. r²SCAN at 500 eV (PAW, Γ point, dipole correction) then relaxed it for up to 12 steps, towards 0.12 eV/Å. Atoms tagged 0 stayed where the potentials put them, and those tagged 2 moved as one body. The undoped stacks' and crystalline oxides' values were calculated beforehand in the DFT code, with the same PAW files. A threshold shift is the vacuum step of a blank, which is the same stack with a layer of HfO₂, less this stack's.", "check_against_measurements": "This method missed its check: for six elements, differences between mean shifts were 0.32 V off, where 0.25 was allowed and predicting no change gives 0.44. That supports a large change's direction, and not its size. The other quantities are unchecked. No measured shift was compared for Ba. No measured shift was compared for Ca.", "limits": "There is no silicon channel, gate metal or fixed charge, and the layer was put at the interface by hand. The potentials have no explicit long-range electrostatics. PET-MAD's energies favour large dipoles more than r²SCAN's do, so it probably exaggerates differences between layers. The slab's free faces can set its gap. The melt's height is fixed by an assumed volume for each oxide, which the added thickness mostly repeats.", "note": "This is one small glass. Its step scatters from glass to glass by 0.6 to 1.2 V, depending on the layer, so only the mean of many is a prediction. A state's shares are as the DFT code divides it among the atoms, and another division would give other shares.", "zero_of_the_shifts": "The blank only adds HfO₂ to HfO₂, which should shift nothing, yet its vacuum step lies 0.26 ± 0.05 V from that of the stack with no layer, for an unknown cause. So the zero of these shifts is unsure by about that much, and those from the blank were mostly more negative than the measured ones.", "threshold_shift_of_all_cells_V": {"mean": -1.33, "standard_error": 0.085, "cells": 128, "mean_from_the_stack_with_no_layer": -1.065}, "r2SCAN": {"vacuum_step_hafnia_less_silica_eV": -0.903, "slab_gap_eV": 4.343, "highest_filled_state_shares": {"O": 0.92, "Si": 0.0, "Hf": 0.03, "Ca": 0.01, "Ba": 0.03}, "lowest_empty_state_shares": {"O": 0.62, "Si": 0.06, "Hf": 0.17, "Ca": 0.03, "Ba": 0.13}, "threshold_shift_V": -0.69, "largest_force_left_eV_per_angstrom": 0.088, "dopants": {"Ba": {"effective_coordination_number": 5.42, "oxygen_bond_angstrom": 2.681, "share_of_its_oxygens_on_Si": 0.64, "share_of_its_oxygens_on_Hf": 0.5}, "Ca": {"effective_coordination_number": 5.03, "oxygen_bond_angstrom": 2.258, "share_of_its_oxygens_on_Si": 0.18, "share_of_its_oxygens_on_Hf": 0.91}}, "Si_O_Si_bridges": 42, "oxygens_on_one_Si": 13, "O_O_bonds": 0}, "structure_from_the_learned_potentials": {"cell_angstrom": [10.5, 10.5, 30.0], "elements": "O O O Si O O Si O O Si Si Si O O Si Si O Si O Si O Si Si Si O O Si O Si O O O Si Si O O Si O O Si O O Si O O O O O O O O O O Si O Si Si O O Si O O O O O O O O Si O O O O O O O Hf Hf Hf Hf Hf Hf O Hf O Hf O O O O Hf O Hf O O O Hf O O Hf O O O O O O Hf Hf O O O O Hf Hf O O O O O O O O O O Hf O O O O O Hf Hf Hf Hf O Hf O Hf O O O O O Hf Ca O O Ba Ba O Ba Ba O Ca O Ba O O Ba O", "tags": "1001000010000011101111011111001000101000010000101111001100011000011101012112222121111112122211222211221111112121212121112122212122112222121212211111111111111111", "positions_angstrom": [[9.536, 8.652, 13.538], [1.394, 6.51, 7.709], [8.62, 4.161, 5.451], [0.867, 6.051, 10.925], [8.257, 10.079, 8.991], [5.277, 7.773, 5.923], [3.845, 8.242, 6.491], [9.301, 0.424, 6.89], [3.623, 7.478, 10.58], [4.896, 7.31, 9.202], [1.675, 0.043, 9.077], [8.517, 4.153, 8.579], [9.757, 8.275, 7.623], [2.667, 0.768, 8.04], [7.092, 9.561, 10.213], [7.211, 2.64, 11.374], [6.185, 0.324, 10.763], [6.628, 7.547, 6.777], [4.763, 5.676, 9.608], [4.996, 1.167, 11.472], [4.166, 1.955, 10.29], [2.85, 5.825, 15.843], [4.367, 3.67, 6.494], [8.172, 8.159, 12.761], [1.372, 1.234, 12.949], [10.18, 4.974, 11.287], [8.571, 5.279, 11.329], [1.211, 6.806, 12.269], [2.022, 5.938, 6.326], [6.277, 7.185, 8.344], [5.847, 8.501, 10.146], [3.202, 4.806, 6.36], [3.911, 0.792, 7.029], [8.727, 9.536, 7.541], [6.534, 2.758, 9.851], [3.847, 7.892, 8.095], [2.254, 0.089, 12.314], [3.892, 2.138, 6.071], [4.679, 3.568, 8.083], [0.535, 7.675, 8.429], [0.061, 2.708, 6.62], [8.563, 1.843, 11.588], [7.195, 4.681, 6.122], [7.486, 8.92, 6.709], [1.434, 8.998, 8.673], [0.747, 5.16, 5.609], [6.878, 8.033, 13.674], [3.81, 9.864, 6.248], [0.173, 7.047, 9.87], [8.06, 9.137, 11.452], [3.925, 0.34, 12.372], [1.781, 4.552, 15.513], [7.202, 4.192, 7.66], [10.064, 4.243, 6.271], [8.376, 6.626, 12.136], [3.73, 5.855, 10.857], [5.148, 2.332, 9.012], [7.341, 6.294, 6.06], [0.371, 0.977, 8.876], [0.17, 4.548, 14.974], [1.985, 0.116, 10.667], [2.702, 7.331, 5.737], [9.688, 4.899, 7.722], [8.979, 2.593, 8.696], [5.714, 4.137, 5.644], [7.592, 4.158, 11.984], [4.306, 5.533, 12.302], [8.203, 5.149, 9.782], [9.943, 1.676, 7.744], [2.191, 5.177, 10.542], [5.21, 1.019, 8.025], [1.997, 9.229, 13.12], [9.96, 0.88, 24.549], [2.977, 1.992, 20.52], [6.44, 4.458, 20.827], [1.21, 3.273, 22.533], [2.963, 4.69, 23.014], [1.21, 2.027, 24.12], [8.216, 7.272, 24.124], [8.368, 8.377, 20.338], [6.462, 4.691, 23.013], [8.086, 3.266, 20.415], [6.875, 1.228, 17.318], [9.977, 0.315, 18.695], [4.841, 6.879, 19.279], [2.995, 0.583, 18.991], [10.18, 7.345, 20.208], [8.222, 8.521, 22.541], [9.902, 3.96, 16.318], [1.212, 5.8, 22.733], [9.963, 9.936, 23.027], [1.214, 8.522, 22.54], [1.321, 3.272, 20.421], [1.234, 9.661, 18.733], [9.966, 8.568, 24.503], [2.962, 8.57, 24.497], [8.211, 2.025, 24.119], [2.96, 3.323, 24.489], [4.341, 5.247, 15.72], [8.289, 2.657, 17.067], [9.961, 3.321, 24.494], [4.711, 0.552, 22.73], [9.979, 9.884, 20.848], [6.46, 9.403, 20.792], [2.514, 7.083, 14.837], [2.653, 7.266, 20.321], [4.544, 8.46, 20.372], [0.81, 7.672, 13.894], [4.713, 5.804, 22.726], [4.797, 1.672, 18.862], [6.459, 3.321, 24.485], [9.937, 4.09, 20.848], [2.96, 9.938, 23.023], [6.499, 0.48, 19.129], [2.966, 6.127, 24.542], [4.508, 4.238, 18.718], [8.214, 0.548, 22.734], [0.844, 1.741, 19.217], [9.815, 1.212, 16.866], [3.018, 4.511, 20.908], [2.961, 0.882, 24.545], [10.424, 3.568, 13.754], [1.209, 0.55, 22.736], [4.709, 3.278, 22.53], [6.461, 9.939, 23.022], [8.058, 4.07, 18.499], [6.463, 6.128, 24.541], [7.818, 6.978, 19.182], [8.217, 3.273, 22.532], [8.214, 5.801, 22.73], [1.161, 8.593, 20.455], [4.74, 3.057, 20.373], [4.71, 2.028, 24.115], [4.714, 7.274, 24.12], [9.962, 6.126, 24.546], [9.963, 4.688, 23.018], [2.485, 6.361, 17.336], [1.213, 7.273, 24.125], [1.46, 4.411, 18.801], [6.464, 8.57, 24.494], [2.956, 9.767, 20.888], [4.712, 8.526, 22.538], [6.459, 0.881, 24.543], [3.142, 5.698, 19.119], [1.19, 2.748, 17.116], [8.266, 9.662, 18.768], [10.316, 6.146, 14.834], [9.414, 1.173, 13.956], [4.778, 2.559, 16.41], [7.217, 3.304, 15.583], [4.427, 8.103, 12.974], [9.969, 6.039, 18.039], [8.592, 1.672, 19.299], [6.368, 5.535, 18.629], [6.482, 1.88, 20.634], [0.659, 2.667, 11.115], [5.9, 2.223, 12.344], [2.748, 1.246, 17.188], [6.324, 5.21, 14.066], [4.674, 9.747, 18.865]]}, "structure_after_r2SCAN": {"cell_angstrom": [10.5, 10.5, 30.0], "elements": "O O O Si O O Si O O Si Si Si O O Si Si O Si O Si O Si Si Si O O Si O Si O O O Si Si O O Si O O Si O O Si O O O O O O O O O O Si O Si Si O O Si O O O O O O O O Si O O O O O O O Hf Hf Hf Hf Hf Hf O Hf O Hf O O O O Hf O Hf O O O Hf O O Hf O O O O O O Hf Hf O O O O Hf Hf O O O O O O O O O O Hf O O O O O Hf Hf Hf Hf O Hf O Hf O O O O O Hf Ca O O Ba Ba O Ba Ba O Ca O Ba O O Ba O", "tags": "1001000010000011101111011111001000101000010000101111001100011000011101012112222121111112122211222211221111112121212121112122212122112222121212211111111111111111", "positions_angstrom": [[9.484, 8.71, 13.549], [1.394, 6.51, 7.709], [8.62, 4.161, 5.451], [0.848, 6.065, 10.936], [8.257, 10.079, 8.991], [5.277, 7.773, 5.923], [3.845, 8.242, 6.491], [9.301, 0.424, 6.89], [3.632, 7.492, 10.577], [4.896, 7.31, 9.202], [1.675, 0.043, 9.077], [8.517, 4.153, 8.579], [9.757, 8.275, 7.623], [2.667, 0.768, 8.04], [7.089, 9.565, 10.205], [7.208, 2.666, 11.375], [6.18, 0.328, 10.748], [6.628, 7.547, 6.777], [4.752, 5.679, 9.606], [4.998, 1.169, 11.462], [4.165, 1.964, 10.285], [2.785, 5.935, 15.855], [4.367, 3.67, 6.494], [8.146, 8.182, 12.758], [1.382, 1.288, 12.94], [10.168, 4.983, 11.308], [8.56, 5.297, 11.332], [1.183, 6.841, 12.268], [2.022, 5.938, 6.326], [6.277, 7.185, 8.344], [5.847, 8.508, 10.127], [3.202, 4.806, 6.36], [3.911, 0.792, 7.029], [8.727, 9.536, 7.541], [6.535, 2.768, 9.846], [3.847, 7.892, 8.095], [2.25, 0.131, 12.307], [3.892, 2.138, 6.071], [4.679, 3.568, 8.083], [0.535, 7.675, 8.429], [0.061, 2.708, 6.62], [8.569, 1.889, 11.6], [7.195, 4.681, 6.122], [7.486, 8.92, 6.709], [1.434, 8.998, 8.673], [0.747, 5.16, 5.609], [6.846, 8.036, 13.656], [3.81, 9.864, 6.248], [0.157, 7.042, 9.861], [8.05, 9.15, 11.445], [3.922, 0.356, 12.37], [1.711, 4.658, 15.558], [7.202, 4.192, 7.66], [10.064, 4.243, 6.271], [8.38, 6.657, 12.122], [3.714, 5.87, 10.853], [5.148, 2.332, 9.012], [7.341, 6.294, 6.06], [0.371, 0.977, 8.876], [0.099, 4.653, 15.009], [1.983, 0.136, 10.662], [2.702, 7.331, 5.737], [9.688, 4.899, 7.722], [8.979, 2.593, 8.696], [5.714, 4.137, 5.644], [7.559, 4.192, 11.98], [4.272, 5.538, 12.301], [8.21, 5.151, 9.781], [9.943, 1.676, 7.744], [2.173, 5.203, 10.537], [5.21, 1.019, 8.025], [1.964, 9.276, 13.101], [9.798, 1.099, 24.59], [2.827, 2.223, 20.575], [6.278, 4.679, 20.855], [1.049, 3.492, 22.574], [2.801, 4.91, 23.056], [1.048, 2.247, 24.162], [8.054, 7.492, 24.165], [8.207, 8.575, 20.379], [6.301, 4.911, 23.055], [7.928, 3.5, 20.448], [6.726, 1.424, 17.397], [9.823, 0.513, 18.78], [4.706, 7.069, 19.37], [2.836, 0.796, 19.063], [10.017, 7.567, 20.238], [8.06, 8.741, 22.583], [9.794, 4.117, 16.355], [1.05, 6.02, 22.775], [9.801, 10.156, 23.068], [1.052, 8.741, 22.582], [1.166, 3.491, 20.471], [1.077, 9.862, 18.77], [9.804, 8.788, 24.545], [2.8, 8.79, 24.538], [8.05, 2.245, 24.16], [2.798, 3.542, 24.53], [4.284, 5.373, 15.714], [8.161, 2.818, 17.1], [9.799, 3.541, 24.536], [4.549, 0.771, 22.772], [9.822, 10.1, 20.888], [6.299, 9.624, 20.838], [2.446, 7.171, 14.834], [2.486, 7.492, 20.315], [4.38, 8.667, 20.418], [0.765, 7.745, 13.87], [4.552, 6.024, 22.767], [4.642, 1.867, 18.931], [6.298, 3.541, 24.526], [9.777, 4.319, 20.875], [2.798, 10.158, 23.064], [6.331, 0.681, 19.204], [2.805, 6.347, 24.584], [4.358, 4.438, 18.748], [8.052, 0.768, 22.776], [0.712, 1.937, 19.284], [9.679, 1.375, 16.922], [2.86, 4.736, 20.946], [2.8, 1.101, 24.586], [10.375, 3.637, 13.814], [1.048, 0.769, 22.777], [4.547, 3.498, 22.572], [6.299, 10.159, 23.064], [7.876, 4.265, 18.498], [6.302, 6.348, 24.583], [7.654, 7.176, 19.23], [8.056, 3.492, 22.574], [8.052, 6.021, 22.772], [1.003, 8.805, 20.497], [4.595, 3.277, 20.421], [4.548, 2.247, 24.156], [4.553, 7.494, 24.162], [9.8, 6.346, 24.588], [9.801, 4.907, 23.06], [2.428, 6.503, 17.335], [1.052, 7.493, 24.166], [1.306, 4.615, 18.841], [6.303, 8.79, 24.536], [2.791, 9.989, 20.928], [4.551, 8.746, 22.58], [6.297, 1.101, 24.584], [3.004, 5.898, 19.158], [1.051, 2.923, 17.203], [8.11, 9.867, 18.824], [10.254, 6.24, 14.814], [9.415, 1.256, 14.024], [4.639, 2.709, 16.452], [7.149, 3.365, 15.548], [4.367, 8.112, 13.025], [9.812, 6.205, 18.1], [8.475, 1.9, 19.361], [6.205, 5.753, 18.618], [6.341, 2.103, 20.683], [0.662, 2.688, 11.091], [5.902, 2.225, 12.333], [2.605, 1.428, 17.244], [6.281, 5.249, 14.053], [4.515, 9.941, 18.91]]}, "run_times": ["melt and quench of 2 cells with the learned potential PET-MAD, 64 runs (160 atoms): 2,040 to 4,809 s each on 4 vCPUs (AMD EPYC, Intel Xeon).", "r²SCAN relaxation, 128 runs (160 atoms): 93 to 1,182 s each on 16 vCPUs (AMD EPYC, Intel Xeon).", "HSE06 single point, 4 runs (160 atoms): 399 to 710 s each on 16 vCPUs (AMD EPYC, Intel Xeon)."]}